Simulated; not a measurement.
{"case": "H as an interstitial at the interface of Si₀.₇₅Ge₀.₂₅ on Si(001)", "method": "The results below are calculated by density functional theory, and not measured. Each follows the name of its functional. The learned potential PET-MAD relaxed 190 starting structures. From its lowest, the roomiest holes and displacements of the best, r²SCAN in our DFT code (PAW, 500 eV, Gaussian smearing of 0.1 eV) relaxed 25 to 0.02 eV/Å on a shifted 3×3 k-mesh, and gave the listed sites' values on 7×7. The cell keeps the clean superlattice's size. HSE06, also in our DFT code, ran on the whole cell at r²SCAN's structures. Its value is its difference from r²SCAN on 3×3, added to r²SCAN's. Taking that on 2×2 instead moves the energies and shifts that are given by up to 0.01 eV. Band edges are the bulk crystal's in the same functional, placed in the cell by the potential at its atoms. For the lower density, only each region's lowest site, and any undistorted rival of a distorted one, were relaxed again by r²SCAN in a wider cell, with spin where they had it and values on 4×4. The meshes leave a change of under about 0.03 eV between the densities unresolved. A site has spin only where a moment is given. Nothing has spin–orbit coupling.", "check_against_measurements": "Eight partition energies, of B, P and As between Si or Ge and SiGe and of Be and Zn at junctions on GaAs and InP, were compared with values worked out from measured concentrations, after scaling to the measured alloy where that differed. r²SCAN had the preferred side right in all eight and missed them by 0.05 eV (root mean square), and HSE06 by 0.07 eV, against 0.12 eV for guessing no preference. Arsenic was tested only against Ge, and the values on Si are means over two ordered alloys, of which that with 25% Ge gave P no preference. No measurement tested the segregation energies to the interface itself, the shifts, the offsets, any interstitial, any other dopant or host, or any other sort of junction.", "numerical_checks": "In 13 cases at such junctions, r²SCAN single points in VASP came within 0.02 eV of our DFT code's for one segregation energy each and any shift, and a finer k-mesh moved those by up to 0.02 eV. A longer search found no lower site for that energy. In eight more, with Li, Na, Cu, Br, Tl, Pb, Sc and Cd, r²SCAN in VASP came within 0.03 eV.", "limits": "This is one ordered interface at 0 K, with one dopant atom in each cell. It has no steps, dislocations, vacancies, clusters or second phases, which can dominate a real sample, and nothing tests whether so much of the dopant would dissolve.", "interface": "Calculated figures here are r²SCAN's, unless another method is named. The cell is a coherent (001) superlattice of 27 Å of Si and 28 Å of Si₀.₇₅Ge₀.₂₅, in the diamond structure, at r²SCAN's lattice constant of Si (a = 5.444 Å). The Si₀.₇₅Ge₀.₂₅ is compressed by 0.9% in the plane. The Si₀.₇₅Ge₀.₂₅ is an ordered stand-in for the random alloy, in which every atom has one Ge and three Si neighbours. Its planes come in pairs, alternately of pure Si and half Ge, and it ends at both faces in one plane of pure Si. The atoms and the period were relaxed in r²SCAN from the ideal lattice's sites. No intermixed or stepped interface was tried, and there are no dislocations.", "definitions": "The segregation energy is that of the cell with H on the lowest site found at the interface, less that with it on the lowest found in one side's interior, both as an interstitial. It is negative where the dopant prefers the interface, which reaches from about 2.7 Å under the boundary to 2.8 Å over it. The boundary is the height at which Si, below, meets Si₀.₇₅Ge₀.₂₅. The energies in sites count from that lowest site at the interface. Every cell is neutral and has one dopant, so in an interior too the dopants form a sheet. Its carriers can pass to the other side, 1 to 2 nm away, so that reference isn't a bulk crystal's at a set Fermi level. The shift is the rise that the dopant gives to the bands of Si₀.₇₅Ge₀.₂₅ against those of Si, from the electrostatic potential at each side's deep atoms, followed along its slope to the boundary. Only one of the cell's two interfaces is doped. An offset is the edge of Si₀.₇₅Ge₀.₂₅ less that of Si. H was also tried in place of Ge or Si, with DFT only where the potential put that near the lowest. Sites that replace different atoms are compared at the chemical potentials that the crystals Si and Si₃Ge set.", "warnings": ["The alloy is one ordered arrangement. In r²SCAN two such alloys on Si departed from a steady trend with Ge by about 0.1 eV in the conduction offset and 0.06 eV in donors' energies, so smaller values needn't have a random alloy's sign."], "dopant_density_in_1e14_per_cm2": 1.69, "segregation_energy_eV": {"from the interior of Si": {"r2SCAN": -0.02, "HSE06": -0.02}, "from the interior of Si₀.₇₅Ge₀.₂₅": {"r2SCAN": -0.03, "HSE06": -0.02}}, "band_offset_shift_eV": {"r2SCAN": null, "HSE06": null}, "lowest_site_at_the_interface": {"relaxed_in": "r2SCAN", "place": "the interface", "sort": "as an interstitial", "height_over_the_boundary_A": -2.7, "neighbours": "2 Si at 1.61 Å"}, "partition_energy_eV": {"inside Si₀.₇₅Ge₀.₂₅ less inside Si": {"r2SCAN": 0.01, "HSE06": 0.0}}, "band_offsets_eV": {"r2SCAN": {"clean": {"valence": 0.17, "conduction": -0.06}}, "HSE06": {"clean": {"valence": 0.2, "conduction": -0.05}}}, "at_a_lower_density_in_r2SCAN": {"dopant_density_in_1e14_per_cm2": 0.84, "segregation_energy_eV": {"from the interior of Si": -0.02, "from the interior of Si₀.₇₅Ge₀.₂₅": -0.02}, "band_offset_shift_eV": null, "neighbours_at_the_interface": "2 Si at 1.61 to 1.62 Å"}, "sites": [{"relaxed_in": "r2SCAN", "place": "the interior of Si", "sort": "as an interstitial", "height_over_the_boundary_A": -13.6, "neighbours": "2 Si at 1.61 Å", "counts_as_the_interface": false, "energy_eV": {"r2SCAN": 0.02, "HSE06": 0.02}}, {"relaxed_in": "r2SCAN", "place": "the interface", "sort": "as an interstitial", "height_over_the_boundary_A": -2.7, "neighbours": "2 Si at 1.61 Å", "counts_as_the_interface": true, "energy_eV": {"r2SCAN": 0.0, "HSE06": 0.0}, "band_offset_shift_eV": {"r2SCAN": null, "HSE06": null}}, {"relaxed_in": "r2SCAN", "place": "the interface", "sort": "as an interstitial", "height_over_the_boundary_A": -1.4, "neighbours": "2 Si at 1.60 to 1.61 Å", "counts_as_the_interface": true, "energy_eV": {"r2SCAN": 0.03}, "band_offset_shift_eV": {"r2SCAN": null}}, {"relaxed_in": "r2SCAN", "place": "the interface", "sort": "as an interstitial", "height_over_the_boundary_A": -1.3, "neighbours": "2 Si at 1.61 Å", "counts_as_the_interface": true, "energy_eV": {"r2SCAN": 0.02, "HSE06": 0.02}, "band_offset_shift_eV": {"r2SCAN": null, "HSE06": null}}, {"relaxed_in": "r2SCAN", "place": "the interface", "sort": "as an interstitial", "height_over_the_boundary_A": 0.0, "neighbours": "2 Si at 1.60 to 1.61 Å", "counts_as_the_interface": true, "energy_eV": {"r2SCAN": 0.05}, "band_offset_shift_eV": {"r2SCAN": null}}, {"relaxed_in": "r2SCAN", "place": "the interior of Si₀.₇₅Ge₀.₂₅", "sort": "as an interstitial", "height_over_the_boundary_A": 13.8, "neighbours": "2 Si at 1.61 Å", "counts_as_the_interface": false, "energy_eV": {"r2SCAN": 0.03, "HSE06": 0.02}}, {"relaxed_in": "r2SCAN", "place": "the interior of Si₀.₇₅Ge₀.₂₅", "sort": "as an interstitial", "height_over_the_boundary_A": 15.2, "neighbours": "2 Si at 1.60 to 1.62 Å", "counts_as_the_interface": false, "energy_eV": {"r2SCAN": 0.06}}], "change_in_an_electrons_potential_energy": {"about": "In r²SCAN, with the dopant on that lowest site: the median over the other atoms in slices of 4 Å, against the deep atoms of Si.", "height_over_the_boundary_A": [-26, -22, -18, -14, -10, -6, -2, 2, 6, 10, 15, 18, 21, 26], "eV": [0.05, 0.05, 0.03, 0.02, -0.02, -0.13, -0.19, -0.09, -0.01, 0.02, 0.04, 0.05, 0.05, 0.05]}, "why_null": ["For r²SCAN's shift, HSE06's shift, the lower density's shift and a shift in sites: the doped cell has a partly filled band or bent bands, so that the shift depends on where it's read."], "structures": {"about": "Cartesian positions in Å, both relaxed in r²SCAN. The doped one has the lowest site at the interface, and began from PET-MAD's relaxed structure. Atoms count from 1.", "cell": [[7.6995, 0.0, 0.0], [0.0, 7.6995, 0.0], [0.0, 0.0, 54.8742]], "boundary_z": 27.24, "clean": ["Si 3.846 1.933 0.700", "Si -0.004 5.783 0.701", "Si 3.846 5.768 0.700", "Si -0.004 1.918 0.701", "Si 0.004 0.001 2.069", "Si 3.854 3.850 2.068", "Si 3.840 0.001 2.056", "Si -0.010 3.850 2.056", "Si 1.925 0.001 3.429", "Si 5.775 3.850 3.429", "Si 5.769 0.001 3.417", "Si 1.920 3.850 3.417", "Si 1.923 1.928 4.784", "Si 5.772 5.778 4.784", "Si 1.923 5.772 4.784", "Si 5.773 1.923 4.784", "Si 3.848 1.926 6.145", "Si -0.002 5.776 6.145", "Si 3.848 5.774 6.145", "Si -0.002 1.924 6.145", "Si -0.001 0.000 7.507", "Si 3.849 3.850 7.507", "Si 3.847 0.000 7.505", "Si -0.003 3.850 7.505", "Si 1.924 0.000 8.868", "Si 5.773 3.850 8.868", "Si 5.773 0.000 8.866", "Si 1.923 3.850 8.866", "Si 1.923 1.925 10.228", "Si 5.774 5.775 10.228", "Si 1.924 5.774 10.228", "Si 5.773 1.925 10.228", "Si 3.849 1.925 11.589", "Si -0.001 5.775 11.589", "Si 3.849 5.774 11.589", "Si -0.001 1.925 11.589", "Si -0.001 0.000 12.950", "Si 3.849 3.850 12.950", "Si 3.849 0.000 12.950", "Si -0.001 3.850 12.950", "Si 1.924 0.000 14.311", "Si 5.774 3.850 14.311", "Si 5.774 0.000 14.311", "Si 1.924 3.850 14.311", "Si 1.925 1.925 15.672", "Si 5.774 5.775 15.672", "Si 1.924 5.775 15.672", "Si 5.774 1.925 15.671", "Si 3.850 1.925 17.033", "Si 0.000 5.774 17.033", "Si 3.849 5.775 17.033", "Si 0.000 1.926 17.032", "Si 0.000 0.000 18.393", "Si 3.849 3.850 18.392", "Si 3.850 0.000 18.395", "Si 0.001 3.850 18.394", "Si 1.924 0.001 19.754", "Si 5.774 3.850 19.753", "Si 5.776 0.000 19.755", "Si 1.926 3.850 19.755", "Si 1.926 1.924 21.116", "Si 5.776 5.774 21.115", "Si 1.926 5.776 21.115", "Si 5.775 1.927 21.115", "Si 3.851 1.923 22.476", "Si 0.001 5.772 22.476", "Si 3.851 5.778 22.476", "Si 0.001 1.928 22.476", "Si -0.001 0.001 23.831", "Si 3.849 3.851 23.831", "Si 3.854 0.001 23.844", "Si 0.005 3.851 23.844", "Si 1.919 0.001 25.192", "Si 5.769 3.850 25.192", "Si 5.784 0.001 25.205", "Si 1.934 3.850 25.205", "Si 1.928 1.918 26.560", "Si 5.777 5.768 26.560", "Si 1.928 5.782 26.560", "Si 5.777 1.933 26.560", "Si 3.853 1.898 27.918", "Si 0.003 5.748 27.918", "Si 3.853 5.802 27.918", "Si 0.003 1.952 27.918", "Ge -0.027 0.001 29.292", "Ge 3.822 3.850 29.292", "Si 3.879 0.001 29.307", "Si 0.029 3.850 29.307", "Ge 1.944 0.000 30.704", "Ge 5.794 3.849 30.704", "Si 5.760 0.000 30.717", "Si 1.910 3.850 30.717", "Si 1.927 1.941 32.093", "Si 5.776 5.791 32.093", "Si 1.927 5.758 32.093", "Si 5.776 1.908 32.093", "Si 3.851 1.904 33.449", "Si 0.002 5.754 33.448", "Si 3.851 5.795 33.448", "Si 0.002 1.945 33.448", "Ge -0.022 0.000 34.829", "Ge 3.828 3.850 34.829", "Si 3.871 0.000 34.832", "Si 0.022 3.849 34.832", "Ge 1.947 -0.001 36.241", "Ge 5.796 3.849 36.241", "Si 5.756 -0.001 36.242", "Si 1.907 3.849 36.242", "Si 1.925 1.943 37.624", "Si 5.775 5.793 37.624", "Si 1.925 5.755 37.624", "Si 5.775 1.905 37.624", "Si 3.850 1.905 38.979", "Si 0.000 5.754 38.980", "Si 3.850 5.794 38.980", "Si 0.000 1.944 38.980", "Ge -0.022 0.000 40.361", "Ge 3.828 3.849 40.361", "Si 3.869 0.000 40.362", "Si 0.018 3.849 40.363", "Ge 1.946 0.000 41.774", "Ge 5.795 3.850 41.773", "Si 5.754 -0.001 41.772", "Si 1.904 3.850 41.772", "Si 1.923 1.944 43.155", "Si 5.773 5.794 43.155", "Si 1.923 5.755 43.155", "Si 5.773 1.905 43.155", "Si 3.848 1.905 44.511", "Si -0.002 5.756 44.510", "Si 3.848 5.793 44.510", "Si -0.002 1.943 44.511", "Ge -0.023 -0.001 45.893", "Ge 3.827 3.850 45.893", "Si 3.866 -0.001 45.892", "Si 0.017 3.850 45.892", "Ge 1.945 0.000 47.306", "Ge 5.795 3.850 47.306", "Si 5.752 0.000 47.302", "Si 1.901 3.849 47.302", "Si 1.922 1.945 48.687", "Si 5.772 5.795 48.686", "Si 1.922 5.754 48.686", "Si 5.772 1.904 48.686", "Si 3.847 1.909 50.042", "Si -0.003 5.758 50.042", "Si 3.847 5.791 50.042", "Si -0.003 1.941 50.041", "Ge -0.020 0.000 51.430", "Ge 3.830 3.850 51.430", "Si 3.864 0.000 51.417", "Si 0.014 3.850 51.418", "Ge 1.952 0.001 52.843", "Ge 5.801 3.850 52.842", "Si 5.745 0.000 52.828", "Si 1.895 3.850 52.828", "Si 1.921 1.952 54.216", "Si 5.771 5.802 54.217", "Si 1.921 5.748 54.217", "Si 5.771 1.899 54.217"], "doped": ["Si 3.819 1.928 0.650", "Si -0.031 5.778 0.650", "Si 3.819 5.763 0.650", "Si -0.031 1.914 0.650", "Si -0.027 -0.004 2.016", "Si 3.822 3.846 2.016", "Si 3.808 -0.004 2.002", "Si -0.042 3.846 2.003", "Si 1.892 -0.004 3.374", "Si 5.742 3.846 3.374", "Si 5.736 -0.004 3.361", "Si 1.886 3.846 3.361", "Si 1.885 1.924 4.726", "Si 5.734 5.774 4.726", "Si 1.885 5.768 4.726", "Si 5.734 1.918 4.726", "Si 3.808 1.922 6.085", "Si -0.042 5.772 6.084", "Si 3.808 5.769 6.085", "Si -0.042 1.919 6.084", "Si -0.046 -0.004 7.444", "Si 3.804 3.845 7.444", "Si 3.802 -0.004 7.443", "Si -0.048 3.845 7.441", "Si 1.877 -0.004 8.802", "Si 5.727 3.845 8.802", "Si 5.726 -0.004 8.801", "Si 1.875 3.846 8.798", "Si 1.871 1.922 10.158", "Si 5.722 5.770 10.160", "Si 1.871 5.769 10.158", "Si 5.722 1.921 10.160", "Si 3.794 1.922 11.517", "Si -0.054 5.770 11.519", "Si 3.794 5.769 11.517", "Si -0.054 1.921 11.519", "Si -0.058 -0.004 12.877", "Si 3.791 3.846 12.877", "Si 3.787 -0.004 12.871", "Si -0.058 3.846 12.880", "Si 1.866 -0.004 14.236", "Si 5.714 3.846 14.236", "Si 5.709 -0.004 14.227", "Si 1.867 3.846 14.239", "Si 1.863 1.919 15.597", "Si 5.706 5.776 15.589", "Si 1.863 5.772 15.597", "Si 5.706 1.916 15.589", "Si 3.787 1.919 16.958", "Si -0.071 5.778 16.945", "Si 3.787 5.773 16.958", "Si -0.071 1.914 16.945", "Si -0.062 -0.004 18.315", "Si 3.781 3.846 18.313", "Si 3.788 -0.004 18.321", "Si -0.089 3.846 18.285", "Si 1.861 -0.004 19.680", "Si 5.708 3.846 19.675", "Si 5.717 -0.004 19.682", "Si 1.829 3.846 19.634", "Si 1.839 1.942 21.014", "Si 5.725 5.770 21.042", "Si 1.840 5.750 21.014", "Si 5.725 1.923 21.042", "Si 3.770 1.980 22.351", "Si -0.056 5.756 22.417", "Si 3.770 5.713 22.352", "Si -0.057 1.937 22.417", "Si 0.005 -0.004 23.756", "Si 3.822 3.847 23.794", "Si 3.492 -0.003 23.533", "Si -0.017 3.847 23.795", "Si 1.857 -0.003 25.178", "Si 5.761 3.846 25.147", "Si 6.097 -0.004 25.425", "Si 1.917 3.846 25.167", "Si 1.949 1.927 26.533", "Si 5.824 5.705 26.601", "Si 1.949 5.766 26.532", "Si 5.825 1.987 26.600", "Si 3.868 1.894 27.904", "Si 0.055 5.724 27.935", "Si 3.867 5.798 27.904", "Si 0.055 1.970 27.935", "Ge 0.001 -0.003 29.282", "Ge 3.850 3.846 29.284", "Si 3.900 -0.003 29.293", "Si 0.088 3.847 29.342", "Ge 1.972 -0.004 30.699", "Ge 5.826 3.847 30.699", "Si 5.784 -0.004 30.703", "Si 1.961 3.846 30.741", "Si 1.961 1.931 32.096", "Si 5.802 5.790 32.082", "Si 1.961 5.761 32.096", "Si 5.802 1.903 32.082", "Si 3.883 1.896 33.445", "Si 0.027 5.752 33.437", "Si 3.883 5.797 33.445", "Si 0.027 1.940 33.437", "Ge 0.000 -0.003 34.818", "Ge 3.852 3.847 34.818", "Si 3.899 -0.003 34.830", "Si 0.042 3.846 34.818", "Ge 1.967 -0.003 36.229", "Ge 5.818 3.847 36.228", "Si 5.781 -0.003 36.235", "Si 1.926 3.847 36.226", "Si 1.941 1.942 37.607", "Si 5.793 5.789 37.610", "Si 1.941 5.752 37.607", "Si 5.793 1.904 37.610", "Si 3.864 1.903 38.960", "Si 0.016 5.751 38.963", "Si 3.864 5.791 38.960", "Si 0.016 1.942 38.963", "Ge -0.012 -0.003 40.340", "Ge 3.837 3.847 40.340", "Si 3.878 -0.003 40.340", "Si 0.029 3.847 40.343", "Ge 1.954 -0.003 41.750", "Ge 5.803 3.847 41.750", "Si 5.762 -0.003 41.748", "Si 1.913 3.847 41.750", "Si 1.927 1.941 43.129", "Si 5.776 5.792 43.129", "Si 1.927 5.753 43.129", "Si 5.776 1.902 43.129", "Si 3.849 1.903 44.482", "Si -0.001 5.753 44.482", "Si 3.849 5.791 44.482", "Si -0.001 1.941 44.482", "Ge -0.027 -0.003 45.862", "Ge 3.823 3.847 45.862", "Si 3.863 -0.003 45.861", "Si 0.013 3.847 45.860", "Ge 1.940 -0.003 47.272", "Ge 5.790 3.847 47.271", "Si 5.746 -0.003 47.268", "Si 1.896 3.847 47.268", "Si 1.911 1.942 48.649", "Si 5.761 5.792 48.649", "Si 1.911 5.751 48.649", "Si 5.761 1.901 48.649", "Si 3.834 1.906 50.002", "Si -0.016 5.755 50.002", "Si 3.834 5.787 50.002", "Si -0.016 1.938 50.002", "Ge -0.038 -0.003 51.388", "Ge 3.811 3.846 51.388", "Si 3.845 -0.003 51.375", "Si -0.004 3.846 51.375", "Ge 1.932 -0.004 52.798", "Ge 5.782 3.846 52.798", "Si 5.725 -0.004 52.783", "Si 1.875 3.846 52.783", "Si 1.896 1.948 54.169", "Si 5.746 5.798 54.169", "Si 1.896 5.744 54.169", "Si 5.746 1.895 54.169", "H 4.773 -0.002 24.508"]}, "run_times": ["r²SCAN relaxation in our DFT code, 30 runs (160 to 321 atoms): 84 to 1,518 s each on 16 vCPUs (AMD EPYC).", "search of the dopant's sites with the learned potential PET-MAD (160 atoms): 372 s on 16 vCPUs (Intel Xeon).", "r²SCAN single point in our DFT code, 25 runs (160 to 161 atoms): 25 to 387 s each on 16 vCPUs (AMD EPYC).", "run in our DFT code that needed a larger machine (160 atoms): 154 s on 16 vCPUs (AMD EPYC).", "HSE06 single point in our DFT code (160 atoms): 221 s on 60 vCPUs (Intel Xeon).", "HSE06 single point in our DFT code, 4 runs (161 atoms): 163 to 225 s each on 32 vCPUs (AMD EPYC).", "HSE06 single point in our DFT code, 5 runs (160 to 161 atoms): 110 to 130 s each on 16 vCPUs (AMD EPYC).", "r²SCAN single point in our DFT code (320 atoms): 322 s on 60 vCPUs (Intel Xeon).", "r²SCAN single point in our DFT code, 3 runs (321 atoms): 272 to 378 s each on 32 vCPUs (AMD EPYC).", "r²SCAN band edges of a bulk crystal in our DFT code, 4 runs (2 to 8 atoms): 4 to 18 s each on 16 vCPUs (AMD EPYC).", "HSE06 band edges of a bulk crystal in our DFT code, 2 runs (2 to 8 atoms): 6 to 17 s each on 16 vCPUs (AMD EPYC)."]}